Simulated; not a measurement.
{"formula": "BaAgAuGeSe4", "space_group": "C2", "property": "spin–orbit splittings at the band edges", "method": {"name": "r²SCAN with spin–orbit coupling", "program": "dft", "known_error": "In our tests on 11 semiconductors with no atom heavier than tellurium, r²SCAN's split-off energies were typically 5% under the measured ones (in Carrier and Wei, arXiv:cond-mat/0403409), while its gaps are usually too narrow, and its spin splittings have had only one test against measurement (Sakano et al., arXiv:1205.3005)."}, "notes": ["The bands, and so the gap, were made self-consistent with spin–orbit coupling, with no atom moved.", "Coordinates of k are in the reciprocal axes of the conventional cell.", "The remaining notes are on the crystal's structure and ground state.", "r²SCAN+rVV10 puts Cu's and Ag's filled d levels too high, so such a compound's gap is typically 0.6 to 1.1 eV too narrow, and can close."], "caution": "Some of these results are doubtful; see the notes after them.", "values": {"r²SCAN_gap_without_the_coupling_eV": 0.4, "r²SCAN_gap_with_the_coupling_eV": 0.39, "valence_top_at": "zone-boundary point k = (0, 1, 0)", "conduction_bottom_at": "near k = (0.02, 1, 0)", "valence_spin_splitting_meV": 0, "valence_spin_splitting_coefficient_α_eV_Å": 0.1, "conduction_spin_splitting_meV": 5, "conduction_spin_splitting_coefficient_α_eV_Å": 0.16}, "structure": {"cell": {"a": 9.983, "b": 8.336, "c": 6.89, "beta": 131.18}, "sites": [["Ag", "2a", 0, 0, 0], ["Ba", "2b", 0, 0.6793, 0.5], ["Au", "2a", 0, 0.3456, 0], ["Ge", "2b", 0, 0.175, 0.5], ["Se", "4c", 0.1827, 0.3394, 0.8778], ["Se", "4c", 0.1869, 0.0111, 0.4899]], "relaxed_in": "r²SCAN+rVV10", "starting_structure": "a calculated one from the Open Quantum Materials Database"}, "ground_state": {"method": "r²SCAN+rVV10", "program": "dft", "energy_above_hull_meV_per_atom": 9, "magnetic_order": "none"}, "notes_on_the_results": {"notes": ["r²SCAN's gap with the coupling, 0.39 eV, is well under HSE06's with spin–orbit coupling, 0.80, which can make the spin splittings many times too large.", "Without the coupling, neither edge is a threefold level that lies clear of the other bands, so no split-off energy is given.", "Spins at the valence edge: the band's two branches lie within 1 meV of each other. Near the zone-boundary point k = (0, 1, 0) they part by 2αk, with a linear coefficient α of 0.10 eV Å roughly along [1 0 1], 0.05 along [0 1 0], and next to nothing at right angles to both. The spins point towards the point or away from it, in a radial pattern, one way where k lies roughly along [2 0 3] and the other way where it lies across that. Their component along any one axis makes up at most 75% of their squared length, with each direction of k weighted by its splitting squared. Rashba's pattern makes up 9% of the spins' squared length, with the same weights.", "Spins at the conduction edge: the band's two branches lie 4.8 meV apart. The edge lies 0.017 Å⁻¹ from the zone-boundary point k = (0, 1, 0), where time reversal makes them meet, and 1.4 meV lower than the band there. Near that point they part by 2αk, with a linear coefficient α of 0.16 eV Å roughly along [3 0 1] and next to nothing across it. The spins keep mostly to one axis, roughly along [0 0 1]. Their component along it makes up 100% of their squared length, with each direction of k weighted by its splitting squared. Rashba's pattern makes up 38% of the spins' squared length, with the same weights."]}, "run_times": {"this_property": ["r²SCAN single point, 2 runs (8 atoms): 13 s (45 k-points) and 34 s (180 k-points) on 4 vCPUs (AMD EPYC).", "r²SCAN single point with band energies (8 atoms, 96 k-points, bands at 150 k-points): 18 s on 16 vCPUs (AMD EPYC).", "r²SCAN single point with band energies (8 atoms, 96 k-points, bands at 5 k-points): 22 s on 4 vCPUs (AMD EPYC).", "r²SCAN+SOC single point with band energies (8 atoms, 4×4×4 k-mesh, with a search for the band edges over many further k-points): 46 s on 16 vCPUs (AMD EPYC).", "Together these used 22 vCPU-minutes."]}}